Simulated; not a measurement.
{"formula": "SrC2O2N2", "space_group": "R3c", "property": "Seebeck coefficient against doping and temperature", "of": {"carriers": "holes"}, "method": {"name": "Boltzmann equation at a constant relaxation time, on r²SCAN's bands with spin–orbit coupling", "program": "The DFT code and BoltzTraP2 26.3.1", "known_error": "In our only tests with gaps over 1 eV in r²SCAN, on three oxides and TiCoSb, whose gaps reach 2.2 eV, it fell short of all 14 measured coefficients, typically by a third."}, "notes": ["BoltzTraP2 interpolated the bands from 58 k-points that symmetry leaves distinct, and misses further points near the edges by about 1 meV.", "Each mass is that of one parabolic band with as many holes and the same conductivity or Seebeck coefficient.", "While one sign of carrier conducts, the coefficient depends on how the relaxation time changes with energy, and not on its length. The second set of values has scattering in proportion to the density of states, which in doped crystals missed measurements by more, nearly always falling short, and sometimes had the wrong sign.", "Doping only moves the Fermi level in the static crystal's bands, which is crude at 10²¹ per cm³. Phonon drag and polarons are left out, and whether the crystal can be so doped or so heated isn't calculated.", "The remaining notes are on the crystal's structure and ground state.", "The gap in r²SCAN is typically 20 to 30% too narrow, by our tests."], "caution": "Some of these results are doubtful; see the notes after them.", "values": {"net_doping_per_cm3": [1e+18, 1e+19, 1e+20, 1e+21], "seebeck_coefficient_microvolt_per_K": {"300 K": [781, 583, 384, 176], "600 K": [792, 594, 395, 189], "900 K": [815, 617, 418, 217]}, "seebeck_coefficient_with_scattering_by_density_of_states_microvolt_per_K": {"300 K": [786, 588, 389, 186], "600 K": [805, 606, 407, 204], "900 K": [842, 643, 445, 247]}, "seebeck_coefficient_by_axis_microvolt_per_K": {"a": {"300 K": [725, 527, 328, 128], "600 K": [771, 573, 374, 174], "900 K": [818, 620, 422, 227]}, "c": {"300 K": [783, 584, 385, 177], "600 K": [793, 594, 395, 189], "900 K": [815, 617, 418, 217]}}, "conductivity_over_relaxation_time_1e18_per_ohm_m_s": {"300 K": [0.0063, 0.063, 0.63, 6.1], "600 K": [0.0045, 0.045, 0.45, 4.2], "900 K": [0.0036, 0.036, 0.36, 3.3]}, "conductivity_over_relaxation_time_by_axis_1e18_per_ohm_m_s": {"a": {"300 K": [0.00023, 0.0023, 0.022, 0.17], "600 K": [0.00012, 0.0012, 0.012, 0.1], "900 K": [8.9e-05, 0.00089, 0.0089, 0.081]}, "c": {"300 K": [0.019, 0.19, 1.9, 18], "600 K": [0.013, 0.13, 1.3, 12], "900 K": [0.011, 0.11, 1.0, 9.8]}}, "fermi_level_below_the_valence_band_top_eV": {"300 K": [-0.19, -0.13, -0.07, 0.0], "600 K": [-0.41, -0.29, -0.17, -0.04], "900 K": [-0.64, -0.46, -0.28, -0.09]}, "conductivity_mass_in_electron_masses": {"300 K": [4.4, 4.4, 4.5, 4.6], "600 K": [6.2, 6.2, 6.2, 6.7], "900 K": [7.9, 7.9, 7.9, 8.5]}, "seebeck_mass_in_electron_masses": {"300 K": [9.3, 9.3, 9.2, 7.8], "600 K": [5.1, 5.1, 5.0, 4.4], "900 K": [4.0, 4.0, 4.0, 3.7]}, "highest_power_factor_over_relaxation_time_1e10_W_per_m_K2_s": {"300 K": 19, "600 K": 15, "900 K": 16}, "doping_at_that_power_factor_per_cm3": {"300 K": 8e+20, "600 K": 9e+20, "900 K": 1e+21}, "seebeck_coefficient_at_that_power_factor_microvolt_per_K": {"300 K": 198, "600 K": 200, "900 K": 217}, "gap_of_these_bands_eV": 4.47}, "structure": {"cell": {"a": 11.914, "c": 12.56}, "sites": [["Sr", "18b", 0.0049, 0.3573, 0], ["C", "18b", 0.1204, 0.022, 0.1416], ["C", "18b", 0.1263, 0.0423, 0.8811], ["O", "18b", 0.141, 0.4278, 0.8132], ["O", "18b", 0.1704, 0.4175, 0.5421], ["N", "18b", 0.023, 0.1247, 0.6405], ["N", "18b", 0.0442, 0.1306, 0.3827]], "relaxed_in": "r²SCAN", "starting_structure": "a measured one from the Crystallography Open Database"}, "ground_state": {"method": "r²SCAN", "program": "dft", "energy_above_hull_meV_per_atom": 0, "magnetic_order": "none"}, "notes_on_the_results": {"notes": ["The bands have a gap of 4.47 eV, against a gap of 4.47 eV without spin–orbit coupling.", "Within 0.3 eV of their top, the valence bands have maxima at Γ (one valley, shared by 2 bands), at the zone-boundary point k = (0, 1, 0.5) (one valley, 0.21 eV lower) and at the zone-boundary point k = (0, 1, 0.5) (one valley, 0.23 eV lower). Here k is in the reciprocal axes of the conventional cell. Valleys with a barrier of under 15 meV between them count as one.", "The values without an axis are for grains of all orientations side by side. It can conduct under 5% as well in the plane of a and b as it does at best, so the coefficient there is of little use.", "The highest power factor is sought among the dopings of 10¹⁷ to 10²¹ per cm³ that give the coefficient the carriers' own sign, and leave the Fermi level within 0.5 eV of the gap. At 900 K it is still rising at one of those limits."]}, "run_times": {"this_property": ["r²SCAN+SOC single point with band energies, 2 runs (42 atoms, 3×3×3 k-mesh): 47 s (bands at 16 k-points) and 2.8 min (bands at 66 k-points) on 16 vCPUs (AMD EPYC).", "BoltzTraP2, band interpolation and Boltzmann transport (42 atoms, 54 bands, 58 irreducible k-points): 6 s on 4 vCPUs (Intel Xeon).", "BoltzTraP2, band interpolation and search for valleys (42 atoms, 54 bands, 58 irreducible k-points): 2 s on 4 vCPUs (Intel Xeon).", "Together these used 58 vCPU-minutes."]}}